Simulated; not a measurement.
{"material": "amorphous SiO₂/largely crystalline HfO₂ with an oxide layer of 75% Eu and 25% U", "family": "dipole layers between amorphous silica and largely crystalline hafnia", "design": {"dopant": "Eu", "codopant": "U", "share": 25}, "added_cations_1e14_per_cm2": {"Eu": 5.44, "U": 1.81}, "method": "Learned potentials made this structure. NEP89 quenched the two films, and PET-MAD relaxed them, and then, with every mass set to 25 u, melted the middle of the stack at 5000 K, held it at 3200 K for 4.5 ps, cooled it to 1400 K in 9 ps and then to 100 K, and relaxed it. r²SCAN in VASP at 420 eV (PAW, Γ point, dipole correction) then relaxed it for up to 12 steps, towards 0.12 eV/Å. Atoms tagged 0 stayed where the potentials put them, and those tagged 2 moved as one body. A threshold shift is the vacuum step of a blank, which is the same stack with a layer of HfO₂, less this stack's. The learned potential is poor for open 4f shells, so it melted Y in place of Eu, and only the DFT relaxation tells the two apart. There Eu is trivalent, with its 4f electrons held in the core, so their levels are left out of the gap. Our DFT code has no PAW file of Eu, Gd or Yb with 4f in the core, so VASP calculated these cells. The undoped ones are our DFT code's.", "check_against_measurements": "This method missed its check: for six elements, differences between mean shifts were 0.32 V off, where 0.25 was allowed and predicting no change gives 0.44. That supports a large change's direction, and not its size. The other quantities are unchecked. No measured shift was compared for Eu. No measured shift was compared for U.", "limits": "There is no silicon channel, gate metal or fixed charge, and the layer was put at the interface by hand. The potentials have no explicit long-range electrostatics. PET-MAD's energies favour large dipoles more than r²SCAN's do, so it probably exaggerates differences between layers. The slab's free faces can set its gap. The melt's height is fixed by an assumed volume for each oxide, which the added thickness mostly repeats.", "note": "This is one small glass. Its step scatters from glass to glass by 0.6 to 1.2 V, depending on the layer, so only the mean of many is a prediction. A state's shares are of its weight inside VASP's PAW spheres, and another division would give other shares.", "zero_of_the_shifts": "The blank only adds HfO₂ to HfO₂, which should shift nothing, yet its vacuum step lies 0.26 ± 0.05 V from that of the stack with no layer, for an unknown cause. So the zero of these shifts is unsure by about that much, and those from the blank were mostly more negative than the measured ones.", "threshold_shift_of_all_cells_V": {"mean": -0.337, "standard_error": 0.071, "cells": 123, "mean_from_the_stack_with_no_layer": -0.099}, "r2SCAN": {"vacuum_step_hafnia_less_silica_eV": -0.03, "slab_gap_eV": 0.328, "highest_filled_state_shares": {"Si": 0.0, "O": 0.93, "Hf": 0.07, "Eu": 0.0, "U": 0.0}, "lowest_empty_state_shares": {"Si": 0.0, "O": 0.07, "Hf": 0.0, "Eu": 0.0, "U": 0.92}, "threshold_shift_V": -1.753, "largest_force_left_eV_per_angstrom": 0.172, "dopants": {"Eu": {"effective_coordination_number": 5.61, "oxygen_bond_angstrom": 2.329, "share_of_its_oxygens_on_Si": 0.34, "share_of_its_oxygens_on_Hf": 0.69}, "U": {"effective_coordination_number": 5.65, "oxygen_bond_angstrom": 2.076, "share_of_its_oxygens_on_Si": 0.73, "share_of_its_oxygens_on_Hf": 0.09}}, "Si_O_Si_bridges": 39, "oxygens_on_one_Si": 18, "O_O_bonds": 0}, "structure_from_the_learned_potentials": {"cell_angstrom": [10.5, 10.5, 30.0], "elements": "Si Si Si O O Si O Si O O O O O Si O Si O Si O O O Si O O Si O O O O O Si Si Si O Si Si O Si O O O O Si O Si O O O O O Si Si O O O Si Si O O O Si O O Si O O O O O O O O O O Hf O Hf Hf Hf O O Hf O O O O O O Hf Hf O Hf Hf O O Hf Hf O O Hf Hf Hf O O O Hf O Hf O Hf Hf O O O O O Hf O O Hf O O O O O O O O O O Hf O O O O O Hf O O Hf O O O Hf Eu Eu O Eu U O O Eu O Eu Eu O U O O O O O O O O O O", "tags": "01111111100001010101110111110010001100111110011111000000000100001001011121112222112112211221212212122121211122121112112211112121121122212122222111111111111111111111111", "positions_angstrom": [[6.223, 4.49, 6.677], [6.206, 4.316, 9.765], [8.442, 2.548, 10.716], [1.125, 6.095, 21.03], [4.808, 10.082, 12.636], [1.39, 5.309, 11.066], [1.042, 4.886, 9.539], [10.089, 0.2, 17.616], [0.321, 4.947, 12.207], [4.187, 0.811, 6.026], [7.568, 8.087, 6.128], [6.368, 3.982, 8.205], [7.666, 4.291, 5.929], [3.225, 7.601, 11.335], [9.73, 7.758, 7.609], [4.885, 5.19, 14.377], [4.166, 2.169, 8.22], [8.93, 1.789, 13.776], [9.373, 4.705, 7.863], [8.612, 2.014, 12.207], [2.688, 4.547, 11.747], [0.449, 9.705, 13.259], [4.89, 8.663, 6.481], [10.384, 8.542, 14.182], [6.265, 9.464, 12.118], [6.631, 5.834, 10.047], [6.287, 8.097, 11.267], [6.995, 10.442, 11.051], [3.679, 10.112, 8.32], [10.27, 10.38, 7.337], [7.458, 0.116, 9.484], [9.988, 9.17, 8.35], [6.169, 7.696, 6.937], [6.127, 0.39, 8.502], [5.877, 7.244, 9.974], [4.236, 4.07, 11.843], [9.416, 6.224, 5.58], [9.2, 7.764, 6.074], [9.674, 3.425, 10.21], [1.812, 6.864, 11.027], [7.686, 1.386, 14.739], [2.838, 9.157, 10.921], [1.366, 9.688, 10.431], [8.571, 9.499, 9.028], [10.389, 3.931, 8.876], [4.267, 7.089, 10.168], [8.343, 1.452, 9.539], [7.087, 3.391, 10.719], [1.884, 2.903, 15.667], [6.788, 9.114, 13.601], [9.216, 4.729, 6.233], [3.746, 9.859, 6.7], [6.428, 7.874, 8.56], [5.076, 3.48, 6.071], [2.205, 9.547, 6.159], [0.645, 10.102, 6.003], [0.906, 2.618, 6.334], [0.977, 9.071, 8.971], [0.717, 1.18, 5.532], [4.704, 4.063, 10.305], [3.995, 2.358, 6.6], [5.842, 6.102, 6.639], [2.51, 2.918, 6.208], [4.596, 0.791, 8.983], [4.474, 1.034, 10.53], [0.59, 2.769, 7.954], [10.373, 3.712, 5.657], [1.716, 0.772, 10.556], [10.183, 8.895, 5.308], [3.667, 7.603, 12.858], [3.304, 4.94, 14.598], [5.165, 5.012, 12.768], [9.795, 4.607, 22.87], [2.994, 0.653, 18.633], [8.034, 4.965, 19.23], [4.594, 5.768, 20.955], [1.046, 0.472, 23.162], [6.295, 8.381, 24.259], [2.791, 3.134, 24.262], [6.295, 9.854, 22.87], [1.402, 2.94, 20.222], [9.928, 1.834, 20.532], [6.294, 1.882, 22.677], [1.009, 0.602, 21.043], [3.451, 9.176, 16.522], [4.543, 1.838, 24.635], [1.045, 1.842, 24.635], [4.601, 0.498, 20.98], [6.15, 1.734, 20.296], [9.795, 3.136, 24.262], [2.796, 9.857, 22.876], [1.702, 8.764, 17.417], [6.292, 3.133, 24.261], [0.494, 4.593, 17.725], [1.045, 7.09, 24.635], [9.798, 8.385, 24.264], [8.288, 8.457, 18.115], [2.795, 1.885, 22.676], [8.669, 10.271, 16.896], [4.545, 0.471, 23.161], [4.542, 5.719, 23.155], [6.292, 6.312, 16.736], [6.298, 7.131, 22.673], [7.298, 8.764, 19.783], [8.041, 1.838, 24.633], [2.927, 1.571, 16.78], [6.005, 0.922, 18.49], [2.834, 1.496, 20.48], [8.046, 7.088, 24.628], [1.044, 5.724, 23.159], [6.324, 7.276, 20.64], [1.041, 4.285, 24.688], [7.811, 5.855, 21.028], [10.284, 9.23, 18.369], [4.293, 2.931, 20.312], [4.543, 4.279, 24.683], [0.809, 4.686, 19.646], [2.467, 8.332, 19.133], [9.801, 1.887, 22.678], [2.796, 8.383, 24.262], [9.735, 3.046, 14.344], [7.782, 4.896, 17.116], [0.7, 5.281, 14.928], [3.812, 3.193, 17.603], [8.043, 4.28, 24.684], [4.608, 8.264, 20.387], [9.797, 9.857, 22.875], [8.047, 1.108, 20.898], [5.847, 4.25, 15.298], [6.294, 4.604, 22.87], [2.932, 7.002, 20.526], [2.739, 5.389, 19.16], [4.546, 7.086, 24.628], [2.794, 7.134, 22.675], [9.806, 7.136, 22.676], [4.518, 5.672, 17.312], [8.044, 5.719, 23.157], [8.285, 7.529, 16.165], [2.792, 4.607, 22.873], [8.045, 0.469, 23.162], [4.547, 9.528, 24.686], [8.043, 9.529, 24.687], [1.047, 9.533, 24.692], [4.668, 4.544, 19.128], [4.421, 8.724, 14.53], [6.235, 2.299, 16.263], [4.522, 1.153, 15.732], [4.765, 9.571, 18.587], [1.19, 3.82, 13.851], [2.027, 10.158, 13.492], [1.253, 7.033, 16.748], [8.487, 9.37, 14.886], [5.35, 6.714, 14.9], [2.488, 5.028, 16.701], [9.762, 5.922, 16.488], [9.875, 0.408, 13.726], [3.17, 0.866, 12.102], [6.276, 6.092, 18.948], [6.558, 3.515, 19.306], [9.88, 1.435, 18.58], [1.548, 2.239, 12.821], [0.973, 0.249, 16.735], [6.22, 8.295, 17.354], [9.106, 6.664, 18.602], [0.288, 9.406, 11.635], [9.46, 3.796, 20.069], [4.162, 2.62, 12.587]]}, "structure_after_r2SCAN": {"cell_angstrom": [10.5, 10.5, 30.0], "elements": "Si Si Si O O Si O Si O O O O O Si O Si O Si O O O Si O O Si O O O O O Si Si Si O Si Si O Si O O O O Si O Si O O O O O Si Si O O O Si Si O O O Si O O Si O O O O O O O O O O Hf O Hf Hf Hf O O Hf O O O O O O Hf Hf O Hf Hf O O Hf Hf O O Hf Hf Hf O O O Hf O Hf O Hf Hf O O O O O Hf O O Hf O O O O O O O O O O Hf O O O O O Hf O O Hf O O O Hf Eu Eu O Eu U O O Eu O Eu Eu O U O O O O O O O O O O", "tags": "01111111100001010101110111110010001100111110011111000000000100001001011121112222112112211221212212122121211122121112112211112121121122212122222111111111111111111111111", "positions_angstrom": [[6.223, 4.49, 6.677], [6.256, 4.296, 9.767], [8.48, 2.527, 10.733], [1.246, 5.987, 20.98], [4.833, 10.064, 12.598], [1.446, 5.272, 11.046], [1.054, 4.883, 9.526], [10.177, 0.121, 17.612], [0.416, 4.832, 12.212], [4.187, 0.811, 6.026], [7.568, 8.087, 6.128], [6.368, 3.982, 8.205], [7.666, 4.291, 5.929], [3.276, 7.556, 11.355], [9.73, 7.758, 7.609], [5.028, 5.094, 14.325], [4.166, 2.169, 8.22], [9.068, 1.757, 13.771], [9.373, 4.705, 7.863], [8.69, 1.981, 12.212], [2.754, 4.498, 11.694], [0.531, 9.653, 13.241], [4.89, 8.663, 6.481], [10.466, 8.472, 14.136], [6.3, 9.449, 12.093], [6.682, 5.817, 10.035], [6.336, 8.086, 11.244], [7.005, 10.448, 11.037], [3.679, 10.112, 8.32], [10.27, 10.38, 7.337], [7.467, 0.124, 9.47], [9.988, 9.17, 8.35], [6.169, 7.696, 6.937], [6.127, 0.39, 8.502], [5.913, 7.217, 9.969], [4.308, 4.045, 11.809], [9.416, 6.224, 5.58], [9.2, 7.764, 6.074], [9.695, 3.42, 10.213], [1.853, 6.827, 11.048], [7.863, 1.338, 14.759], [2.894, 9.111, 10.906], [1.432, 9.659, 10.406], [8.571, 9.499, 9.028], [10.389, 3.931, 8.876], [4.307, 7.04, 10.176], [8.361, 1.453, 9.534], [7.127, 3.374, 10.735], [2.019, 2.756, 15.507], [6.819, 9.109, 13.573], [9.216, 4.729, 6.233], [3.746, 9.859, 6.7], [6.428, 7.874, 8.56], [5.076, 3.48, 6.071], [2.205, 9.547, 6.159], [0.645, 10.102, 6.003], [0.906, 2.618, 6.334], [0.977, 9.071, 8.971], [0.717, 1.18, 5.532], [4.749, 4.018, 10.27], [3.995, 2.358, 6.6], [5.842, 6.102, 6.639], [2.51, 2.918, 6.208], [4.596, 0.791, 8.983], [4.5, 1.027, 10.54], [0.59, 2.769, 7.954], [10.373, 3.712, 5.657], [1.832, 0.735, 10.488], [10.183, 8.895, 5.308], [3.74, 7.559, 12.863], [3.437, 4.814, 14.505], [5.268, 4.982, 12.697], [9.917, 4.521, 22.806], [3.061, 0.589, 18.602], [8.138, 4.88, 19.206], [4.72, 5.67, 20.892], [1.168, 0.386, 23.099], [6.417, 8.294, 24.196], [2.913, 3.048, 24.198], [6.417, 9.768, 22.807], [1.519, 2.872, 20.189], [10.046, 1.772, 20.51], [6.417, 1.796, 22.613], [1.127, 0.536, 20.987], [3.485, 9.123, 16.531], [4.665, 1.751, 24.571], [1.167, 1.756, 24.571], [4.719, 0.427, 20.905], [6.264, 1.685, 20.285], [9.917, 3.05, 24.198], [2.918, 9.771, 22.812], [1.766, 8.682, 17.438], [6.414, 3.047, 24.198], [0.62, 4.442, 17.674], [1.167, 7.004, 24.572], [9.92, 8.299, 24.2], [8.424, 8.34, 18.094], [2.917, 1.798, 22.613], [8.733, 10.196, 16.94], [4.667, 0.384, 23.098], [4.665, 5.633, 23.091], [6.408, 6.238, 16.719], [6.42, 7.045, 22.609], [7.365, 8.666, 19.702], [8.163, 1.752, 24.569], [3.038, 1.449, 16.755], [6.124, 0.893, 18.478], [2.934, 1.434, 20.46], [8.168, 7.001, 24.565], [1.166, 5.638, 23.095], [6.426, 7.183, 20.596], [1.163, 4.198, 24.625], [7.91, 5.765, 20.974], [10.376, 9.147, 18.367], [4.402, 2.858, 20.263], [4.665, 4.192, 24.619], [0.915, 4.595, 19.603], [2.571, 8.23, 19.118], [9.923, 1.8, 22.614], [2.918, 8.297, 24.198], [9.927, 3.017, 14.293], [7.849, 4.779, 17.079], [0.914, 5.237, 14.862], [3.915, 3.059, 17.534], [8.165, 4.194, 24.62], [4.706, 8.148, 20.402], [9.919, 9.771, 22.811], [8.164, 1.054, 20.841], [5.966, 4.118, 15.201], [6.416, 4.518, 22.806], [3.038, 6.9, 20.496], [2.853, 5.292, 19.117], [4.668, 6.999, 24.565], [2.916, 7.048, 22.611], [9.928, 7.05, 22.612], [4.676, 5.526, 17.285], [8.166, 5.633, 23.094], [8.401, 7.451, 16.167], [2.914, 4.52, 22.81], [8.167, 0.383, 23.098], [4.669, 9.441, 24.623], [8.166, 9.443, 24.624], [1.169, 9.446, 24.628], [4.785, 4.467, 19.121], [4.552, 8.693, 14.6], [6.353, 2.226, 16.382], [4.635, 0.989, 15.74], [4.876, 9.492, 18.608], [1.382, 3.75, 13.796], [2.125, 10.08, 13.481], [1.328, 6.959, 16.772], [8.551, 9.333, 14.886], [5.458, 6.606, 14.881], [2.613, 4.968, 16.679], [9.845, 5.755, 16.394], [10.012, 0.382, 13.699], [3.203, 0.834, 12.109], [6.404, 6.035, 18.894], [6.659, 3.442, 19.251], [10.012, 1.366, 18.565], [1.64, 2.078, 12.689], [1.042, 0.158, 16.699], [6.308, 8.222, 17.242], [9.225, 6.539, 18.563], [0.364, 9.398, 11.615], [9.574, 3.72, 20.011], [4.203, 2.596, 12.568]]}, "run_times": ["melt and quench of 2 cells with the learned potential PET-MAD, 64 runs (167 atoms): 3,577 to 6,317 s each on 4 vCPUs (AMD EPYC, Intel Xeon).", "r²SCAN relaxation in VASP, 128 runs (167 atoms): 1,064 to 16,756 s each on 16 vCPUs (AMD EPYC, Intel Xeon).", "HSE06 single point in VASP, 4 runs (167 atoms): 1,799 to 2,546 s each on 16 vCPUs (AMD EPYC)."]}